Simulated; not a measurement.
{"formula": "BaNi2P4", "space_group": "Immm", "property": "relaxed structure and formation energy", "method": {"name": "r²SCAN", "program": "dft", "known_error": "On compounds other than oxides and halides in our tests, it missed measured formation enthalpies by 0.06 eV per atom and volumes by 1.6% on average. Its competing phases and elements may have used any of our builds. Put on one zero, their energies agreed within 0.13 meV per atom in nine of ten, but about one magnetic run in fifty ended in another state."}, "notes": ["A learned potential took the relaxation's first steps, and DFT finished it. No distortion of lower symmetry was looked for, except any that an order of spins or orbitals brings, so the crystal may be unstable against one.", "The hull is built from a list of measured and predicted phases of these elements, in the same method. Most of those were relaxed by a learned potential and then loosely by DFT, which in a few left the potential's cell as it was.", "In our tests the cohesive energies of 22 transition metals missed by 0.4 eV per atom on average, and a compound carries its elements' errors in proportion.", "The states at the Fermi level are averaged over about 0.1 eV.", "A label such as P1 counts that element's sites, in the structure's order.", "The formation energy is relative to bcc Ba, ferromagnetic fcc Ni and black P (measured enthalpies usually start from red P or else from white P, which lies higher)."], "caution": "Some of these results are doubtful; see the notes after them.", "structure": {"cell": {"a": 5.805, "b": 6.389, "c": 6.623}, "sites": [["Ba", "2a", 0, 0, 0], ["Ni", "4f", 0.2301, 0.5, 0], ["P", "4h", 0, 0.2495, 0.5], ["P", "4j", 0.5, 0, 0.239]], "relaxed_in": "r²SCAN", "before_relaxation": {"source": "a calculated one from the Materials Project", "space_group": "Immm", "cell": {"a": 5.836, "b": 6.394, "c": 6.61}, "sites": [["Ba", "2a", 0, 0, 0], ["Ni", "4f", 0.2302, 0.5, 0], ["P", "4h", 0, 0.2492, 0.5], ["P", "4j", 0.5, 0, 0.2387]]}}, "values": {"formation_energy_eV_per_atom": -0.76, "energy_above_hull_meV_per_atom": 0, "cohesive_energy_eV_per_atom": 4.32, "band_gap_eV": 0.0, "states_at_fermi_level_per_eV_per_atom": 0.27, "unenhanced_sommerfeld_coefficient_mJ_per_K2_per_mol_of_atoms": 0.64, "density_g_per_cm3": 5.12, "volume_Å3_per_atom": 17.55, "magnetic_order": "none", "dimensions_of_bonding": 3, "is_polar": false, "nearest_neighbours_Å": {"Ni–P": 2.18, "Ba–P": 3.31}, "neighbours": {"Ba": "16 P (8 at 3.31, 4 at 3.63 and 4 at 3.68 Å) and 8 Ni (4 at 3.46 and 4 at 3.66 Å)", "Ni": "4 P (2 at 2.18 and 2 at 2.24 Å) and 1 Ni at 2.67 Å [NiP₄ tetrahedron, angles 91 to 115°]", "P1": "2 Ni at 2.24 Å, 2 P at 2.25 Å and 4 Ba (2 at 3.31 and 2 at 3.68 Å)", "P2": "2 Ni at 2.18 Å, 2 P at 2.25 Å and 4 Ba (2 at 3.31 and 2 at 3.63 Å)"}, "lowest_mixture_of_other_formulas": [{"formula": "BaNi2P3", "space_group": "Cmcm", "share_of_atoms": 0.643, "formation_energy_eV_per_atom": -0.827, "structure_is_from": "Alexandria"}, {"formula": "NiP2", "space_group": "Pnnm", "share_of_atoms": 0.214, "formation_energy_eV_per_atom": -0.436, "structure_is_by_analogy": true}, {"formula": "BaP3", "space_group": "C2/m", "share_of_atoms": 0.143, "formation_energy_eV_per_atom": -0.837, "structure_is_from": "the Materials Project"}], "energy_above_that_mixture_meV_per_atom": -15}, "notes_on_the_results": {"notes": ["Through its 16 P, Ba shares faces with 10 Ba and 8 Ni, edges with 4 Ba, and corners with 8 Ni. Through its 4 P, Ni shares faces with 4 Ba, edges with 2 Ni, and corners with 4 Ba.", "The NiP₂ in the mixture lies 20 meV per atom below a measured form, which is in space group C2/c (COD 1526196).", "Another structure of this formula, one from the Materials Project in space group I4/mmm, lies 3 meV per atom above the crystal, which counts as a tie, and has nearly the same volume.", "The relaxed crystal is itself among the listed phases, one from the Materials Project, and the Materials Project or the COD lists a sample in its space group.", "No lower state came from starting with parallel spins.", "Its electrons could fill whole bands, but these overlap the next by at least 1.28 eV."]}, "run_times": {"relaxation_and_ground_state": ["r²SCAN single point, 4 runs (7 atoms): from 6 s (72 k-points, spin-polarised) to 12 s (256 k-points, spin-polarised, light settings) on 4 vCPUs (AMD EPYC), summing to 38 s.", "r²SCAN relaxation (7 atoms, 288 k-points, 6 steps): 13 s on 4 vCPUs (AMD EPYC).", "r²SCAN relaxation (7 atoms, 9×9×9 k-mesh, 6 steps): 11 s on 16 vCPUs (AMD EPYC).", "r²SCAN single point with band energies (7 atoms, 7×7×7 k-mesh, bands at 280 k-points): 9 s on 16 vCPUs (AMD EPYC).", "Together these used 8.7 vCPU-minutes."]}}